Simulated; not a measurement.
{"material": "La", "space_group": "Fm-3m (225)", "method": "Plane-wave PAW DFT in our DFT code, on a perfect, fully ordered crystal, which may really be disordered, or stable only at another pressure or temperature. The main method, r²SCAN, relaxed it at 0 K within its space group, and searched its primitive cell for a lower electronic or magnetic state. Its Fermi surface is in r²SCAN, PBEsol, LAK (the meta-GGA of Lebeda, Aschebrock and Kümmel), HSE06 and r²SCAN with spin–orbit coupling, all from that structure and any moments, with no further search. Spin–orbit coupling is left out unless it's named. The interpolated bands were cut into sheets at a row of energies, for a thermal mean at 295 K, and Chambers's formula was summed over the electrons' semiclassical orbits on them, without magnetic breakdown. Except in any section on phonons, the scattering isn't calculated. Every state is assumed to have either the same mean free path λ or the same relaxation time, whose size then cancels from the weak-field Hall coefficient. In r²SCAN, PBEsol and r²SCAN with spin–orbit coupling the sheets are the program's coarser ones, since the run with the usual ones failed. The Hall tensors for assumed scattering in r²SCAN, PBEsol and r²SCAN with spin–orbit coupling, at 295 K, and any bands' parts of them, come instead from further runs, in which our own code summed the weak-field limit of Chambers's formula over the sheets' triangles, with no orbits. Those sheets were cut at the usual accuracy, though in r²SCAN, PBEsol and r²SCAN with spin–orbit coupling without the program's optional refinement.", "definitions": "The Hall tensor R is that of E = (R B) × J, and is negative for electrons. Its mean is a third of its trace. The Hall density is 1/|eR|, from that mean, and counts the carriers only for a single round pocket. ρλ is the resistivity times an equal path, and its mean is that of the mean conductivity. The Hall mobility is the size of the mean R over the mean resistivity, so in an anisotropic metal it mixes directions. It's left out where the anisotropy is extreme, or puts it above the mobility for every choice of axes. The ballistic conductance is per area of the named plane. x lies along a, y in the plane of a and b, and z at right angles to both.", "tests": "Our tests, as shares of a Hall tensor's largest component (or of 0.5e-10 m³/C, if that is more), for assumed scattering: in the main method, finer meshes and sheets moved about 4,000 metals' tensors at 0 K by a median 0.3%, about one in 100 by over 10%, and the worst by 56%. Our own sum over the triangles stands in for the orbits where the usual sheets failed, where ρλ differs over tenfold between directions, or where the tensors at 0 and 295 K lie very far apart. In PBEsol, VASP with BoltzTraP2 repeated 131 cells of up to 8 atoms within a median 2.5% for equal paths and 5% for equal times, though a tenth were over about 20% off, and the worst 73%. The finer settings moved the mean transverse magnetoresistance at 100 T nm by a median 0.3% of itself and up to 20%, where it's over 0.001%. HSE06's k-mesh is twice as coarse as the others', and neither it nor the phonons' meshes were tested.", "lab_check": "Our Hall coefficients missed their lab check, which was fixed beforehand for equal paths. In 16 nonmagnetic elements at room temperature, the main method's differed from the measured ones by a median 59%, and had the wrong sign in 5 of the 14 that aren't near zero. For equal times they differed by 41%, with one of those signs wrong and another value near zero, and with the phonons' own scattering by 24% (in 15), with none wrong. Most of the measurements were taken at second hand, and one doubtful one was left out.", "series": ["Elemental metals: Hall coefficients"], "doubts": ["Some of these results are doubtful; see the notes after them."], "with_the_phonons'_scattering": {"method": "The linearised Boltzmann equation was solved at 295 K, at each functional's own 0 K lattice and without spin–orbit coupling, with harmonic phonons and their couplings from density-functional perturbation theory. It leaves out thermal expansion, anharmonicity, defects and all other scattering. The mean free path is ρλ over the resistivity, averaged over three axes.", "doubts": ["Some of these results are doubtful; see the notes after them."], "by_method": {"PBEsol": {"Hall_coefficient_1e-10_m3_C": -0.863, "resistivity_uohm_cm": 96.4, "mean_free_path_nm": 0.728, "Hall_mobility_cm2_V_s": 0.9, "cell_lengths_A": [5.129, 5.129, 5.129]}, "RPBE": {"Hall_coefficient_1e-10_m3_C": 0.009, "resistivity_uohm_cm": 87.0, "mean_free_path_nm": 0.983, "cell_lengths_A": [5.383, 5.383, 5.383]}}, "no_result": {"r²SCAN": "Its harmonic phonons have imaginary modes, of up to 3.1i meV, beside which the scattering has no converged value."}, "the_resistivity's_lab_check": "This method passed its lab check on elemental metals. At room temperature the main method differed from the measured phonon-limited resistivities of 7 nonmagnetic cubic metals by 8% on average (6 too low), and gave no value for one hexagonal one. In the one magnet, whose scattering by spins it leaves out, it was 55% too low. It differed from less certain values for Ru by 13% on average (all too low).", "notes_on_the_results": {"doubts": ["In RPBE the program puts the Hall tensor's numerical error at over 5%.", "In PBEsol and RPBE its mean free path is only a few atomic spacings, where the Boltzmann equation is unreliable.", "In PBEsol the program warned that its phonons hadn't converged with their meshes."]}}, "Hall_coefficient_at_295_K_for_assumed_scattering_1e-10_m3_C": {"r²SCAN": {"equal_mean_free_paths": -0.126, "equal_relaxation_times": -0.289}, "PBEsol": {"equal_mean_free_paths": -0.206, "equal_relaxation_times": -0.317}, "LAK": {"equal_mean_free_paths": -0.091, "equal_relaxation_times": -0.342}, "HSE06": {"equal_mean_free_paths": 0.533, "equal_relaxation_times": 0.182}, "r²SCAN with spin–orbit coupling": {"equal_mean_free_paths": -0.084, "equal_relaxation_times": -0.305}}, "its_mean_for_equal_paths": {"sign": "The methods disagree on its sign.", "range_across_methods_1e-10_m3_C": 0.739, "as_percent_of_their_mean_size": 360.0}, "from_that_mean": {"r²SCAN": {"sign": "as of electrons", "Hall_density_1e22_per_cm3": 49.6, "Hall_density_per_atom": 18.4, "Hall_mobility_for_each_nm_of_path_cm2_V_s": 0.155}, "PBEsol": {"sign": "as of electrons", "Hall_density_1e22_per_cm3": 30.3, "Hall_density_per_atom": 11.2, "Hall_mobility_for_each_nm_of_path_cm2_V_s": 0.259}, "LAK": {"sign": "as of electrons", "Hall_density_1e22_per_cm3": 68.4, "Hall_density_per_atom": 25.3, "Hall_mobility_for_each_nm_of_path_cm2_V_s": 0.112}, "r²SCAN with spin–orbit coupling": {"sign": "as of electrons", "Hall_density_1e22_per_cm3": 74.6, "Hall_density_per_atom": 27.6, "Hall_mobility_for_each_nm_of_path_cm2_V_s": 0.103}}, "by_band_in_r²SCAN_for_equal_paths": {"about": "The bands near the Fermi level, upwards in energy, but for those with next to no part. Two that a screw axis sticks together on a face of the zone count as one.", "bands": [{"percent_of_the_conductivity": 0.0, "part_of_the_mean_Hall_coefficient_1e-10_m3_C": 0.008}, {"percent_of_the_conductivity": 100.0, "part_of_the_mean_Hall_coefficient_1e-10_m3_C": -0.108}, {"percent_of_the_conductivity": 0.0, "part_of_the_mean_Hall_coefficient_1e-10_m3_C": -0.025}]}, "magnetoresistance": {"about": "The rise of the resistivity in a field, in % and to no finer than 0.001, for equal paths. It depends only on the field times the path. A mean is over fields and currents along x, y and z. These values have no lab check.", "transverse_mean": {"r²SCAN": {"100 T nm": 1.2, "1000 T nm": 33.0}, "PBEsol": {"100 T nm": 1.3, "1000 T nm": 33.0}, "LAK": {"100 T nm": 1.1, "1000 T nm": 33.0}, "HSE06": {"100 T nm": 1.1, "1000 T nm": 34.0}, "r²SCAN with spin–orbit coupling": {"100 T nm": 1.1, "1000 T nm": 33.0}}, "longitudinal_mean": {"r²SCAN": {"100 T nm": 0.76, "1000 T nm": 19.0}, "PBEsol": {"100 T nm": 0.75, "1000 T nm": 20.0}, "LAK": {"100 T nm": 0.77, "1000 T nm": 19.0}, "HSE06": {"100 T nm": 0.72, "1000 T nm": 17.0}, "r²SCAN with spin–orbit coupling": {"100 T nm": 0.73, "1000 T nm": 19.0}}}, "Fermi_surface": {"r²SCAN": {"rho_lambda_1e-16_ohm_m2": 8.1, "mean_speed_1e5_m_s": 4.83, "ballistic_conductance_1e15_S_m2": {"(001)": 0.925, "(110)": 0.91, "(111)": 0.928}}, "PBEsol": {"rho_lambda_1e-16_ohm_m2": 7.97, "mean_speed_1e5_m_s": 4.48, "ballistic_conductance_1e15_S_m2": {"(001)": 0.945, "(110)": 0.925, "(111)": 0.938}}, "LAK": {"rho_lambda_1e-16_ohm_m2": 8.17, "mean_speed_1e5_m_s": 4.9, "ballistic_conductance_1e15_S_m2": {"(001)": 0.913, "(110)": 0.903, "(111)": 0.924}}, "HSE06": {"rho_lambda_1e-16_ohm_m2": 8.61, "mean_speed_1e5_m_s": 5.42, "ballistic_conductance_1e15_S_m2": {"(001)": 0.867, "(110)": 0.856, "(111)": 0.876}}, "r²SCAN with spin–orbit coupling": {"rho_lambda_1e-16_ohm_m2": 8.14, "mean_speed_1e5_m_s": 4.77, "ballistic_conductance_1e15_S_m2": {"(001)": 0.92, "(110)": 0.905, "(111)": 0.924}}}, "at_0_K": {"Hall_coefficient_1e-10_m3_C": {"r²SCAN": {"equal_mean_free_paths": -0.051, "equal_relaxation_times": -0.254}}, "largest_change_of_a_component_with_finer_meshes_and_sheets_in_r²SCAN": {"equal_mean_free_paths": {"1e-10_m3_C": 0.001, "percent_of_the_largest_component": 2.5}, "equal_relaxation_times": {"1e-10_m3_C": 0.002, "percent_of_the_largest_component": 0.9}}}, "copper_calculated_likewise": {"Hall_coefficient_at_295_K_1e-10_m3_C": {"with_the_phonons'_scattering": {"r²SCAN": -0.399, "PBEsol": -0.389, "RPBE": -0.477}, "equal_mean_free_paths": {"r²SCAN": -0.357, "PBEsol": -0.358, "LAK": -0.35, "HSE06": -0.375}, "equal_relaxation_times": {"r²SCAN": -0.452, "PBEsol": -0.453, "LAK": -0.444, "HSE06": -0.472}}, "transverse_magnetoresistance_at_100_T_nm_percent": {"r²SCAN": 0.027, "PBEsol": 0.027, "LAK": 0.027, "HSE06": 0.028}}, "structure_in_r²SCAN": {"conventional_cell": {"lengths_A": [5.2907, 5.2907, 5.2907], "angles_deg": [90.0, 90.0, 90.0]}, "primitive_vectors_A": [[0.0, 2.6453, 2.6453], [2.6453, 0.0, 2.6453], [2.6453, 2.6453, 0.0]], "fractional_sites": [["La", 0.0, 0.0, 0.0]]}, "notes_on_the_results": {"doubts": ["In r²SCAN the search found a spin-polarised state 13 meV an atom lower, with next to no net moment on any atom. It wasn't taken, so the values are those of the state without spin. r²SCAN tends to overstate metals' magnetism, so the real crystal may have no such state.", "Its lattice has imaginary harmonic phonons at 295 K in r²SCAN, of up to 3.1i meV. Whether the real crystal keeps this structure wasn't calculated. In r²SCAN the program warned that its phonons hadn't converged with their meshes."]}, "run_times": ["r²SCAN relaxation of the crystal, with a search for lower electronic states, in our DFT code (1 atoms): 60 s on 32 vCPUs (AMD EPYC).", "r²SCAN Fermi sheets at 295 K, with their orbits in a magnetic field, in our DFT code, in which at least one calculation stopped for want of memory: 52 s on 16 vCPUs (AMD EPYC).", "r²SCAN Fermi sheets at 295 K, with their orbits in a magnetic field, in our DFT code (1 atoms): 63 s on 16 vCPUs (AMD EPYC 9755).", "r²SCAN Fermi sheets at 0 K, with their orbits in a magnetic field, in our DFT code, 2 runs (1 atoms): 18 to 51 s each on 16 vCPUs (AMD EPYC, AMD EPYC 9755).", "PBEsol Fermi sheets at 295 K, with their orbits in a magnetic field, in our DFT code, in which at least one calculation stopped for want of memory: 68 s on 16 vCPUs (Intel Xeon).", "PBEsol Fermi sheets at 295 K, with their orbits in a magnetic field, in our DFT code (1 atoms): 26 s on 16 vCPUs (Intel Xeon).", "LAK Fermi sheets at 295 K, with their orbits in a magnetic field, in our DFT code (1 atoms): 137 s on 16 vCPUs (AMD EPYC).", "HSE06 Fermi sheets at 295 K, with their orbits in a magnetic field, in our DFT code (1 atoms): 158 s on 16 vCPUs (Intel Xeon).", "r²SCAN with spin–orbit coupling Fermi sheets at 295 K, with their orbits in a magnetic field, in our DFT code, in which at least one calculation stopped for want of memory: 23 s on 16 vCPUs (AMD EPYC).", "r²SCAN with spin–orbit coupling Fermi sheets at 295 K, with their orbits in a magnetic field, in our DFT code (1 atoms): 25 s on 16 vCPUs (Intel Xeon).", "r²SCAN phonons and their Hall coefficient, in our DFT code (1 atoms): 193 s on 32 vCPUs (AMD EPYC).", "PBEsol relaxation of the crystal, with a search for lower electronic states, in our DFT code (1 atoms): 45 s on 32 vCPUs (Intel Xeon).", "PBEsol phonons and their Hall coefficient, in our DFT code (1 atoms): 146 s on 32 vCPUs (AMD EPYC).", "RPBE relaxation of the crystal, with a search for lower electronic states, in our DFT code (1 atoms): 32 s on 32 vCPUs (Intel Xeon).", "RPBE phonons and their Hall coefficient, in our DFT code (1 atoms): 343 s on 32 vCPUs (AMD EPYC 9755).", "r²SCAN Fermi sheets at 295 K, for the sum over their triangles, in our DFT code (1 atoms): 27 s on 16 vCPUs (AMD EPYC).", "PBEsol Fermi sheets at 295 K, for the sum over their triangles, in our DFT code (1 atoms): 33 s on 16 vCPUs (AMD EPYC).", "r²SCAN with spin–orbit coupling Fermi sheets at 295 K, for the sum over their triangles, in our DFT code (1 atoms): 25 s on 16 vCPUs (AMD EPYC)."]}